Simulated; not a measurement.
{"formula": "Na2CdBr4", "space_group": "Cmmm", "property": "relaxed structure and formation energy", "method": {"name": "r²SCAN+rVV10", "program": "dft"}, "notes": ["A learned potential took the relaxation's first steps, and DFT finished it. No distortion of lower symmetry was looked for, except any that an order of spins or orbitals brings, so the crystal may be unstable against one.", "The hull is built from a list of measured and predicted phases of these elements, in the same method. Most of those were relaxed by a learned potential and then loosely by DFT, which in a few left the potential's cell as it was.", "A label such as Br1 counts that element's sites, in the structure's order.", "The formation energy is relative to bcc Na, hcp Cd and solid Br₂.", "The gap of a halide in r²SCAN+rVV10 is typically 25 to 35% too narrow, by our tests."], "structure": {"cell": {"a": 8.31, "b": 11.697, "c": 4.069}, "sites": [["Na", "4e", 0.25, 0.25, 0], ["Cd", "2c", 0.5, 0, 0.5], ["Br", "4g", 0.2673, 0, 0], ["Br", "4j", 0, 0.2618, 0.5]], "relaxed_in": "r²SCAN+rVV10", "before_relaxation": {"source": "a calculated one, made by putting other elements into a structure from the Materials Project or the Crystallography Open Database and relaxing it with the learned potential PET-OMat", "space_group": "Cmmm", "cell": {"a": 8.56, "b": 12.062, "c": 4.196}, "sites": [["Na", "4e", 0.25, 0.25, 0], ["Cd", "2c", 0.5, 0, 0.5], ["Br", "4g", 0.2737, 0, 0], ["Br", "4j", 0, 0.2672, 0.5]]}}, "values": {"formation_energy_eV_per_atom": -1.473, "energy_above_hull_meV_per_atom": 5, "cohesive_energy_eV_per_atom": 2.83, "band_gap_eV": 3.74, "gap_is_direct": false, "least_direct_gap_eV": 3.75, "density_g_per_cm3": 4.01, "volume_Å3_per_atom": 28.25, "magnetic_order": "none", "dimensions_of_bonding": 3, "is_polar": false, "nearest_neighbours_Å": {"Cd–Br": 2.79, "Na–Br": 2.91}, "neighbours": {"Na": "6 Br (4 at 2.91 and 2 at 2.93 Å) [NaBr₆ octahedron, angles 85 to 95°]", "Cd": "6 Br (2 at 2.79 and 4 at 2.81 Å) [CdBr₆ octahedron]", "Br1": "2 Cd at 2.81 Å and 2 Na at 2.93 Å", "Br2": "1 Cd at 2.79 Å and 4 Na at 2.91 Å"}, "lowest_mixture_of_other_formulas": [{"formula": "NaBr", "space_group": "Fm-3m", "share_of_atoms": 0.571, "formation_energy_eV_per_atom": -1.8, "structure_is_from": "the Materials Project"}, {"formula": "CdBr2", "space_group": "P6_3mc", "share_of_atoms": 0.429, "formation_energy_eV_per_atom": -1.048, "structure_is_from": "the Materials Project"}], "energy_above_that_mixture_meV_per_atom": 5}, "notes_on_the_results": {"notes": ["Through its 6 Br, Na shares edges with 4 Na and 4 Cd, and corners with 6 Na (Na–Br–Na 174 to 175°). Through its 6 Br, Cd shares edges with 8 Na and 2 Cd.", "Another structure of this formula, one built by analogy in space group Pbam, lies 12 meV per atom above the crystal.", "No moments survive from a start with parallel spins.", "The band gap is indirect, from a point near k = (0.5, 0, 0) to Γ. The least direct gap lies at Γ. Here k is in the reciprocal axes of the conventional cell."], "on_the_method": {"known_error": "On compounds with a large volume per atom in our tests, it missed measured formation enthalpies by 0.06 eV per atom and volumes by 1.7% on average. Its competing phases and elements may have used any of our builds. Put on one zero, their energies agreed within 0.13 meV per atom in nine of ten, but about one magnetic run in fifty ended in another state."}}, "run_times": {"relaxation_and_ground_state": ["The learned potential PET-MAD, first guess at the structure, which DFT may not use (7 atoms): 10 s on 4 vCPUs (AMD EPYC).", "r²SCAN+rVV10 single point, 2 runs (7 atoms): 6 s (54 k-points, spin-polarised) and 10 s (224 k-points) on 4 vCPUs (AMD EPYC).", "r²SCAN+rVV10 relaxation (7 atoms, 54 k-points, 5 steps): 21 s on 4 vCPUs (Intel Xeon Platinum 8259CL).", "r²SCAN+rVV10 single point with band energies, 2 runs (7 atoms, 54 k-points): 5 s (bands at 15 k-points) and 11 s (bands at 77 k-points) on 4 vCPUs.", "Together these used 4.2 vCPU-minutes."]}}